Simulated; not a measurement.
{"formula": "CuMg14AlO16", "space_group": "Pmmm", "property": "Seebeck coefficient against doping and temperature", "of": {"carriers": "electrons"}, "method": {"name": "Boltzmann equation at a constant relaxation time, on HSE06's bands with spin–orbit coupling, as our own script fitted them to its levels and r²SCAN's", "program": "The DFT code and BoltzTraP2 26.3.1", "known_error": "In our only tests with gaps over 1 eV in r²SCAN, on three oxides and TiCoSb, whose gaps reach 2.2 eV, it fell short of all 14 measured coefficients, typically by a third. Our checks add no k-points between the lines that a note describes, so a value can occasionally be off by several times what they show, above all where many bands cross near an edge, as in a supercell."}, "notes": ["But for a few atoms, the crystal's cell is nearly 16 copies of a smaller one. The smaller cell's bands and phonon branches are folded into this one's zone, so a gap may be direct, or a state or mode lie at Γ, only by that folding.", "Each mass is that of one parabolic band with as many electrons and the same conductivity or Seebeck coefficient.", "The values without an axis are for grains of all orientations side by side.", "While one sign of carrier conducts, the coefficient depends on how the relaxation time changes with energy, and not on its length. The second set of values has scattering in proportion to the density of states, which in doped crystals missed measurements by more, nearly always falling short, and sometimes had the wrong sign.", "The highest power factor is sought among the dopings of 10¹⁷ to 10²¹ per cm³ that give the coefficient the carriers' own sign, and leave the Fermi level within 0.5 eV of the gap.", "Doping only moves the Fermi level in the static crystal's bands, which is crude at 10²¹ per cm³. Phonon drag and polarons are left out, and whether the crystal can be so doped or so heated isn't calculated.", "The remaining notes are on the crystal's structure and ground state.", "r²SCAN binds monovalent Cu in oxides too weakly against divalent Cu and the metal, by about 0.1 eV for each Cu atom in our test against measurement. So it makes Cu₂O unstable against CuO and Cu, though the real one is stable.", "r²SCAN puts Cu's and Ag's filled d levels too high, so such a compound's gap is typically 0.8 to 1.5 eV too narrow, and can close."], "caution": "Some of these results are doubtful; see the notes after them.", "structure": {"cell": {"a": 4.176, "b": 8.404, "c": 8.468}, "sites": [["Cu", "1a", 0, 0, 0], ["Mg", "1e", 0, 0.5, 0], ["Mg", "1g", 0, 0.5, 0.5], ["Mg", "2o", 0.5, 0.2472, 0], ["Mg", "2p", 0.5, 0.2499, 0.5], ["Mg", "2s", 0.5, 0, 0.2447], ["Mg", "2t", 0.5, 0.5, 0.248], ["Mg", "4u", 0, 0.2477, 0.2453], ["Al", "1c", 0, 0, 0.5], ["O", "1b", 0.5, 0, 0], ["O", "1d", 0.5, 0, 0.5], ["O", "1f", 0.5, 0.5, 0], ["O", "1h", 0.5, 0.5, 0.5], ["O", "2m", 0, 0.262, 0], ["O", "2n", 0, 0.237, 0.5], ["O", "2q", 0, 0, 0.2844], ["O", "2r", 0, 0.5, 0.2558], ["O", "4v", 0.5, 0.2486, 0.2507]], "relaxed_in": "r²SCAN", "starting_structure": "a calculated one from the Materials Project"}, "values": {"net_doping_per_cm3": [1e+18, 1e+19, 1e+20, 1e+21], "seebeck_coefficient_microvolt_per_K": {"300 K": [-364, -178, -51, null], "600 K": [-454, -260, -97, null], "900 K": [-507, -311, -134, null]}, "seebeck_coefficient_with_scattering_by_density_of_states_microvolt_per_K": {"300 K": [-319, -139, -31, null], "600 K": [-407, -215, -64, null], "900 K": [-458, -263, -95, null]}, "seebeck_coefficient_by_axis_microvolt_per_K": {"a": {"300 K": [-364, -178, -51, null], "600 K": [-454, -260, -97, null], "900 K": [-508, -312, -135, null]}, "b": {"300 K": [-364, -177, -51, null], "600 K": [-453, -259, -96, null], "900 K": [-506, -310, -134, null]}, "c": {"300 K": [-364, -178, -51, null], "600 K": [-454, -260, -97, null], "900 K": [-507, -311, -134, null]}}, "conductivity_over_relaxation_time_1e18_per_ohm_m_s": {"300 K": [0.076, 0.76, 7.2, null], "600 K": [0.074, 0.74, 7.1, null], "900 K": [0.072, 0.72, 7.0, null]}, "conductivity_over_relaxation_time_by_axis_1e18_per_ohm_m_s": {"a": {"300 K": [0.079, 0.78, 7.5, null], "600 K": [0.077, 0.77, 7.4, null], "900 K": [0.075, 0.75, 7.3, null]}, "b": {"300 K": [0.076, 0.76, 7.2, null], "600 K": [0.074, 0.74, 7.1, null], "900 K": [0.072, 0.72, 6.9, null]}, "c": {"300 K": [0.073, 0.73, 6.9, null], "600 K": [0.072, 0.71, 6.8, null], "900 K": [0.07, 0.7, 6.7, null]}}, "fermi_level_above_the_conduction_band_bottom_eV": {"300 K": [-0.04, 0.03, 0.21, null], "600 K": [-0.14, -0.01, 0.2, null], "900 K": [-0.26, -0.08, 0.18, null]}, "conductivity_mass_in_electron_masses": {"300 K": [0.37, 0.37, 0.39, null], "600 K": [0.38, 0.38, 0.4, null], "900 K": [0.39, 0.39, 0.41, null]}, "seebeck_mass_in_electron_masses": {"300 K": [0.36, 0.37, 0.37, null], "600 K": [0.37, 0.37, 0.37, null], "900 K": [0.37, 0.37, 0.38, null]}, "highest_power_factor_over_relaxation_time_1e10_W_per_m_K2_s": {"300 K": 2.5, "600 K": 7.0, "900 K": 13}, "doping_at_that_power_factor_per_cm3": {"300 K": 2e+19, "600 K": 5e+19, "900 K": 1e+20}, "seebeck_coefficient_at_that_power_factor_microvolt_per_K": {"300 K": -132, "600 K": -133, "900 K": -132}, "gap_of_these_bands_eV": 2.64}, "ground_state": {"method": "r²SCAN", "program": "dft", "energy_above_hull_meV_per_atom": 55, "magnetic_order": "none"}, "notes_on_the_results": {"notes": ["The bands are r²SCAN's, corrected by a fit to HSE06's own levels at 38 k-points. Near the edges the fit misses a point that is left out of it by about 1 meV, on average.", "The bands have a gap of 2.64 eV, against a gap of 1.23 eV in r²SCAN with spin–orbit coupling.", "Within 0.3 eV of their bottom, the conduction bands have minima at Γ (one valley).", "The sums count the calculated bands' states within 1.2 eV of the band edges, with BoltzTraP2's limit on the Fermi function's argument (fd._FD_XMAX) set to 60. For the second set, our script finds the mean squared velocity at each energy in bins of 0.005 meV, on up to eight randomly shifted k-meshes.", "BoltzTraP2 interpolated the bands from 387 k-points that symmetry leaves distinct, and misses further points near the edges by about 1 meV. The crystal's lattice planes lie up to 8.5 Å apart, so each k-point near a band edge was put on a line of 16 across the zone, at right angles to those planes. As a check, the sums were repeated with lines of half as many, and with a Fourier series that is smoother from one line to the next, each time with other random shifts. That changes the given tables of Seebeck coefficients and conductivities by 1% or less, with a coefficient's size taken as at least 86 μV/K and at most 500.", "A null Seebeck coefficient at one doping is where the Fermi level would lie over 0.5 eV beyond the gap, which wasn't calculated.", "The remaining notes are on the crystal's structure and ground state.", "Learned potentials relaxed some other structures of this formula and put them higher, and DFT didn't calculate them, so one may still be lower."]}, "run_times": {"this_property": ["r²SCAN+SOC single point with band energies, 6 runs (32 atoms, 32 k-points): from 20 s (bands at 8 k-points) to 45 s (bands at 44 k-points) on 16 vCPUs (AMD EPYC), summing to 3.3 min.", "Gaussian-process model of a hybrid's correction to the bands, 3 runs: 1 to 2 s each on 4 vCPUs (AMD EPYC), summing to 5 s.", "HSE06+SOC single point with band energies, 5 runs (32 atoms, 12 k-points, bands at 6 k-points, light settings): 61 to 74 s each on 32 vCPUs, summing to 5.5 min.", "r²SCAN+SOC single point with band energies, 4 runs (32 atoms, 32 k-points): from 41 s (bands at 59 k-points) to 2.1 min (bands at 60 k-points) on 16 vCPUs (Intel Xeon), summing to 5.4 min.", "BoltzTraP2, band interpolation and Boltzmann transport, 3 runs (32 atoms, 2 bands): from 5 s (387 irreducible k-points) to 6 s (252 irreducible k-points) on 4 vCPUs (AMD EPYC), summing to 16 s.", "BoltzTraP2, band interpolation and search for valleys (32 atoms, 2 bands, 156 irreducible k-points): 2 s on 4 vCPUs (AMD EPYC).", "Together these used 5.3 vCPU-hours."]}}